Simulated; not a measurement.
{"formula": "Sr2MgPd4Bi3", "space_group": "P-4m2", "property": "plasma frequency and Fermi velocity", "method": {"name": "r²SCAN+rVV10", "program": "The DFT code and BoltzTraP2 26.3.1", "known_error": "In our tests on 28 metals, its plasma frequencies missed the measured ones by 13% in the median and were mostly too high, most of all in the magnets Fe and FeSn, at 1.7 and 2.6 times the measured."}, "notes": ["BoltzTraP2 interpolated the bands from 228 irreducible k-points. The sums over the Fermi surface are at 300 K, without spin–orbit coupling. The plasma frequency is Drude's, unscreened. All electrons are taken to have one mean free path λ, which isn't calculated. Correlations that make electrons heavier are left out."], "structure": {"cell": {"a": 4.675, "c": 11.036}, "sites": [["Sr", "2g", 0, 0.5, 0.2626], ["Mg", "1a", 0, 0, 0], ["Pd", "1c", 0.5, 0.5, 0.5], ["Pd", "1d", 0, 0, 0.5], ["Pd", "2g", 0, 0.5, 0.8744], ["Bi", "1b", 0.5, 0.5, 0], ["Bi", "2g", 0, 0.5, 0.6308]], "relaxed_in": "r²SCAN+rVV10", "starting_structure": "a calculated one from the Alexandria database"}, "values": {"plasma_frequency_eV": 3.87, "rms_fermi_velocity_1e5_m_per_s": 5.66, "resistivity_times_mean_free_path_1e-16_ohm_m2": 19.6, "lowest_plasma_frequency_eV": 2.91, "highest_plasma_frequency_eV": 4.26, "resistivity_times_mean_free_path_along_best_axis_1e-16_ohm_m2": 16.1, "resistivity_times_mean_free_path_along_worst_axis_1e-16_ohm_m2": 34.9}, "ground_state": {"method": "r²SCAN+rVV10", "program": "dft", "energy_above_hull_meV_per_atom": 51, "magnetic_order": "none"}, "notes_on_the_results": {"notes": ["The plasma frequency is 4.26 eV in the ab plane and 2.91 along c, with a root mean square of 3.87. On their own k-mesh, these sums have 0.43 states per eV and atom at the Fermi level.", "The resistivity times λ is 16.1 × 10⁻¹⁶ Ω m² in the ab plane and 34.9 along c, with a harmonic mean of 19.6."]}, "run_times": {"this_property": ["r²SCAN+rVV10 single point with band energies, 5 runs (10 atoms, 196 k-points): from 17 s (bands at 40 k-points) to 38 s (bands at 320 k-points) on 16 vCPUs, summing to 1.9 min.", "BoltzTraP2, band interpolation and Boltzmann transport, 3 runs (10 atoms, 7 bands): from 3 s (93 irreducible k-points) to 4 s (228 irreducible k-points) on 4 vCPUs (AMD EPYC), summing to 11 s.", "Together these used 31 vCPU-minutes."]}}